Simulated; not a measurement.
{"formula": "Ni2Pt2SnSi", "space_group": "P4mm", "property": "electric field gradients and quadrupole couplings", "method": {"name": "r²SCAN", "program": "our DFT code", "known_error": "These runs use's own PAW data, which differ from the ground state's."}, "notes": ["The gradients are for atoms at rest. Vzz is the tensor's principal value of largest size. A coupling is the size of eQVzz/h, for the isotope's tabulated quadrupole moment Q (Stone, IAEA, INDC(NDS)-0833, 2021). A site's number counts its element's sites in the structure's order.", "Spin–orbit coupling is left out, which can move the gradients at and beside Pt and Sn. In our tests it moved some heavy elements' by next to nothing, and Bi's in Bi₂Se₃ by over half."], "caution": "Some of these results are doubtful; see the notes after them.", "values": {"sites": {"Ni": {"Vzz_1e21_V_per_m2": -2.43, "asymmetry": 0.92, "isotope": "61Ni", "quadrupole_coupling_size_MHz": 9.51, "highest_NQR_line_MHz": 5.39}, "Pt1": {"Vzz_1e21_V_per_m2": -7.89, "asymmetry": 0.0, "Vzz_axis": "along c (towards a neighbouring Sn)"}, "Pt2": {"Vzz_1e21_V_per_m2": -0.32, "asymmetry": 0.0, "Vzz_axis": "along c (towards a neighbouring Si)"}, "Sn": {"Vzz_1e21_V_per_m2": -7.39, "asymmetry": 0.0}, "Si": {"Vzz_1e21_V_per_m2": -2.61, "asymmetry": 0.0}}}, "structure": {"cell": {"a": 3.647, "c": 6.473}, "sites": [["Ni", "2c", 0.5, 0, 0], ["Pt", "1a", 0, 0, 0.3092], ["Pt", "1b", 0.5, 0.5, 0.5718], ["Sn", "1a", 0, 0, 0.7212], ["Si", "1b", 0.5, 0.5, 0.2134]], "relaxed_in": "r²SCAN", "starting_structure": "a calculated one from the Open Quantum Materials Database"}, "ground_state": {"method": "r²SCAN", "program": "our DFT code", "energy_above_hull_meV_per_atom": 118, "magnetic_order": "none"}, "notes_on_the_results": {"notes": ["At Pt2, a coarser mesh of k-points changes the gradient by 5%.", "By Löwdin's projections in our DFT code, Pt1's d orbitals hold 9.06 electrons, and dxy + dx²−y² − (dxz + dyz)/2 − dz² is +0.02, with z along the axis of Vzz; Pt2's d orbitals hold 9.11 electrons, and dxy + dx²−y² − (dxz + dyz)/2 − dz² is +0.09, with z along the axis of Vzz. These counts move charge from anions to cations, so they compare only between sites with like neighbours, and to about 0.03 electron. A positive imbalance makes Vzz more positive, but uneven p orbitals, which aren't counted, often outweigh it.", "The gradient at Pt1 and Pt2 is what is left of large parts that cancel.", "The gradient at Ni is less sure than the known error says. In our repeats of gradients over 0.3 × 10²¹ V/m² that passed our other checks, our DFT code's and VASP's sizes differed by over a quarter at 17 of 48 sites of Ni, against 4% of the sites of most other elements.", "At Ni, Sn and Si, a coarser mesh of k-points may change the gradient by up to a quarter, or by 0.04 × 10²¹ V/m² where it is small.", "We haven't compared a gradient at Pt1 and Pt2 with measurement, so the known error doesn't cover it.", "Where the asymmetry is near 1, Vzz's sign and axis say little."]}, "run_times": {"this_property": ["Our DFT code, r²SCAN single point with electric field gradients (6 atoms, 4,356 k-points): 3.0 min on 4 vCPUs (Intel Xeon).", "Our DFT code, r²SCAN single point with electric field gradients on a coarser k-mesh as a check (6 atoms, 2,250 k-points): 61 s on 4 vCPUs (Intel Xeon).", "Our DFT code, r²SCAN single point (6 atoms, 980 k-points): 51 s on 4 vCPUs (Intel Xeon).", "Together these used 19 vCPU-minutes."]}}